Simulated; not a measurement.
{"formula": "Y4AgZnAl2", "space_group": "R-3m", "property": "Bader charges", "method": {"name": "r²SCAN, with Bader's analysis of the density", "program": "our DFT code", "known_error": "In our tests on over 100 crystals, our DFT code's and VASP's mean charges of an element differed by 0.01 e in the median, and by about 0.3 e at most, in perchlorates, where our DFT code's match a calculation with all the electrons."}, "notes": ["Sites are numbered by element in the order of the structure's list, and are given only where an element's atoms differ by 0.05 e or more.", "A Bader charge is not an oxidation state: in a salt it's usually smaller, and in an alloy it also counts how the atoms share the space.", "Our own script averages the atoms' charges, and gives any maximum of the density on a bond between two like atoms of a non-metal or metalloid to those atoms.", "Electrons between the atoms, as in an electride, count as an atom's unless the density has a maximum there."], "values": {"mean_charges_e": {"Y": 1.47, "Ag": -1.4, "Zn": -1.2, "Al": -1.64}, "charges_of_unlike_sites_e": {"Y1": 1.45, "Y2": 1.5}, "mean_basin_volumes_Å3": {"Y": 17.6, "Ag": 28.9, "Zn": 26.3, "Al": 31.7}}, "structure": {"cell": {"a": 5.116, "c": 25.038}, "sites": [["Y", "6c", 0, 0, 0.1261], ["Y", "6c", 0, 0, 0.3761], ["Ag", "3a", 0, 0, 0], ["Zn", "3b", 0, 0, 0.5], ["Al", "6c", 0, 0, 0.2504]], "relaxed_in": "r²SCAN", "starting_structure": "a calculated one from the Alexandria database"}, "ground_state": {"method": "r²SCAN", "program": "our DFT code", "energy_above_hull_meV_per_atom": 17, "magnetic_order": "none"}, "run_times": {"this_property": ["Our DFT code, r²SCAN single point with Bader charges (8 atoms, 500 k-points): 15 s on 4 vCPUs (AMD EPYC)."]}}